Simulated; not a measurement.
{"title": "On HfF₄(100), one Hf atom takes 4 NH₂ in exchange for the surface's halide", "sort": "ligand exchange", "process": "A model of a step in thermal atomic layer etching. Materials and reagents are varied systematically, so this pair needn't be a known or workable etch.", "surface": "HfF₄(100). The reacting atom is one of the top Hf atoms, chosen for its low coordination. It starts with 6 F as neighbours, of which 1 F is terminal.", "notation": "Each energy is that of its equation's right side less the left, so it's negative where energy is released. What isn't in square brackets is a gas.", "series": [{"series": "On fluorides and fluorinated surfaces, a metal atom takes 4 NH₂ in exchange for the surface's halide", "what_changes": "the surface", "here": "HfF₄(100)"}, {"series": "On HfF₄(100), one Hf atom takes 4 of an anionic ligand in exchange for the surface's halide", "what_changes": "the ligand", "here": "NH₂"}, {"series": "On HfF₄(100), one Hf atom takes one NH₂ after another", "what_changes": "their number", "here": 4}, {"series": "On fluorides and fluorinated surfaces, a metal atom takes as many NH₂ as its valence", "what_changes": "the surface", "here": "HfF₄(100)"}], "method": {"slab": "The slab was cut from the crystal, at r²SCAN+rVV10's lattice, as a stoichiometric and nonpolar one whose ending the learned potential PET-MAD chose. Both its sides were relaxed in r²SCAN+rVV10 before its lowest atoms were held. For this record DFT relaxed all but the 54 held atoms of the slab's 160 (Hf₃₂F₁₂₈), in a periodic cell of 12.51 by 12.51 Å at 104° (1.52 nm²) that is 32.5 Å high.", "dft": "Plane-wave PAW DFT in our DFT code, with a cutoff of 570 eV (around which the plane waves fade out), the Γ point alone, Gaussian smearing of 0.02 eV and a dipole correction. Each gas is one molecule in a box, at the same cutoff. Structures were converged on r²SCAN+rVV10's own forces, to 0.03 eV/Å unless a doubt says otherwise, by our optimiser, in which a learned potential only chooses the next point. Each energy is then a single point with a search for lower electronic states, magnetic ones included. The values in HSE06-D3(BJ), rev-vdW-DF2, RPBE and ωB97M-V are such single points on r²SCAN+rVV10's structures, and not those methods' own minima or saddles. RPBE has no dispersion term, so can put a state that dispersion binds, as it does a large adsorbed molecule, far too high.", "search": "Each changed surface was searched with the potential PET-MAD-S 1.6, learned from r²SCAN without spin, with D3(BJ) added, in 432 to 480 relaxations from random starts, short hot dynamics, ligands placed anew and hops of anions. Only forms in which every ligand is whole and bonded to the reacting atom, and no other metal atom has moved by over 1.6 Å, were counted. Those counts include a deeper search, from new starts and with more moves of anions, for the surface with 3 NH₂ on its Hf atom and 3 F fewer, the surface with 4 NH₂ on its Hf atom and 4 F fewer and the surface without its Hf atom and 4 F. The vacancy was also searched without the limit on moves, which gained 0.1 eV at most. Molecules' shapes and spins were searched with the learned potential OrbMol-v2. DFT relaxed the lowest one or few of each, and its own lowest is given. A lower form may exist.", "crystal": "The bulk crystal is HfF₄ in the space group C2/c, relaxed in r²SCAN+rVV10, with a 3×3×4 mesh of k-points."}, "known_errors": ["This sort missed our check against the temperatures at which chlorosilanes and TiCl₄ begin to etch fluoride powders, which tests only an order. Over 17 cases, the energy of an atom's whole removal from one flat face in r²SCAN+rVV10 put 28 of 38 like pairs (74%) in the measured order, where the mark was 75% and chance gives 50%. Those cases rest on seven slabs, and no other ligand or sort of surface was tested.", "A search with twice the effort and another seed led DFT to a form of one of the changed surfaces over 0.1 eV lower in 11 of 46 repeated cases (by up to 1.33 eV). Those repeats were made without any deeper search. On halides, slabs with 1.5 to 2.1 times the atoms changed 12 cases' energies by 0.076 eV on average (2.1% of their mean size), and by at most 0.22. VASP, on the same structures and where it found the same total moments, changed 26 cases' energies by 0.035 eV on average (1.3% of their mean size), and by at most 0.18. A finer k-mesh changed 24 cases' energies by 0.007 eV on average (0.2% of their mean size), and by at most 0.08.", "With two or more ligands on the atom, one search alone can miss a far lower form. ", "Molecules and crystals passed our check of the changes between like cases, against measured or tabulated enthalpies, which include the vibrations that these energies lack. r²SCAN+rVV10's mean errors, with their shares of the enthalpies' mean size, were 0.17 eV (5%) for 19 sublimations of halides, 0.10 eV (9%) for 13 gaseous dimers and adducts, 0.31 eV (33%) for 9 gas reactions that each exchange two to four F for Cl (half of it from InF₃ alone) and 0.33 eV (35%) for 4 reactions that form gaseous acetylacetonates. In the first two groups its values mostly lie above the enthalpies. On r²SCAN+rVV10's structures the four shares were 4, 8, 50 and 52% in HSE06-D3(BJ); 11, 10, 39 and 46% in rev-vdW-DF2; 43, 42, 41 and 53% in RPBE; 4, 5, 35 and 24% in ωB97M-V.", "Energies are electronic ones, extrapolated to no smearing, with no zero-point, thermal or entropy terms and no spin–orbit coupling. They hold for this slab and coverage, and the slab's size wasn't varied for this case.", "These are differences between minima. No barrier was calculated, nor any decomposition of the ligands, and each gas is the one written molecule, though some would condense or form larger ones."], "values": [{"quantity": "energy to take up the last ligand from its acid", "definition": "[the surface with 3 NH₂ on its Hf atom and 3 F fewer] + NH₃ → [the surface with 4 NH₂ on its Hf atom and 4 F fewer] + HF", "eV": {"r²SCAN+rVV10": 1.23, "HSE06-D3(BJ)": 1.12, "rev-vdW-DF2": 1.18, "RPBE": 1.45, "ωB97M-V": 1.17}, "agreement": "The 4 methods with dispersion agree on the sign, and span 0.11 eV, or 9% of r²SCAN+rVV10's value. RPBE, without dispersion, has the same sign as r²SCAN+rVV10."}, {"quantity": "energy for the atom to leave with its ligands", "definition": "[the surface with 4 NH₂ on its Hf atom and 4 F fewer] → [the surface without its Hf atom and 4 F] + Hf(NH₂)₄", "eV": {"r²SCAN+rVV10": 4.88, "HSE06-D3(BJ)": 4.57, "rev-vdW-DF2": 3.94, "RPBE": 1.51, "ωB97M-V": 4.93}, "agreement": "The 4 methods with dispersion agree on the sign, and span 0.99 eV, or 20% of r²SCAN+rVV10's value. RPBE, without dispersion, has the same sign as r²SCAN+rVV10."}, {"quantity": "energy for the atom to leave as its plain halide", "definition": "[the starting surface] → [the surface without its Hf atom and 4 F] + HfF₄", "eV": {"r²SCAN+rVV10": 3.65, "HSE06-D3(BJ)": 3.23, "rev-vdW-DF2": 2.69, "RPBE": 0.81, "ωB97M-V": 3.69}, "agreement": "The 4 methods with dispersion agree on the sign, and span 1.00 eV, or 27% of r²SCAN+rVV10's value. RPBE, without dispersion, has the same sign as r²SCAN+rVV10."}, {"quantity": "energy of the whole removal from this site", "definition": "[the starting surface] + 4 NH₃ → [the surface without its Hf atom and 4 F] + Hf(NH₂)₄ + 4 HF", "eV": {"r²SCAN+rVV10": 8.69, "HSE06-D3(BJ)": 7.96, "rev-vdW-DF2": 7.56, "RPBE": 5.83, "ωB97M-V": 8.52}, "agreement": "The 4 methods with dispersion agree on the sign, and span 1.13 eV, or 13% of r²SCAN+rVV10's value. RPBE, without dispersion, has the same sign as r²SCAN+rVV10."}, {"quantity": "energy of the whole removal from the bulk crystal", "definition": "[one Hf atom's share of the bulk crystal] + 4 NH₃ → Hf(NH₂)₄ + 4 HF", "eV": {"r²SCAN+rVV10": 7.77, "HSE06-D3(BJ)": 7.11, "rev-vdW-DF2": 6.84, "RPBE": 5.51, "ωB97M-V": 7.6}, "agreement": "The 4 methods with dispersion agree on the sign, and span 0.93 eV, or 12% of r²SCAN+rVV10's value. RPBE, without dispersion, has the same sign as r²SCAN+rVV10."}], "states": {"about": "All of these are r²SCAN+rVV10's, unless a key names another method. An atom's number is its place in the cell, and a bonded neighbour is any atom within about 1.3 times the sum of the covalent radii. A slab's gap and edges are those of the whole thin slab at its k-points, surface states and underside included, so they aren't the material's own. Where a molecule has no bound empty level, its LUMO is a state of its box. The dipole is the whole cell's, and is positive where its positive end is on top. Numbers differ from state to state. Positions are those of the reacting atom, its ligands and their bonded neighbours, or of the atoms around a vacancy, with the vacuum along +z.", "each": [{"state": "the starting surface", "formula": "Hf₃₂F₁₂₈", "bonded_neighbours_Å": {"Hf30": "F148 1.87, F128 2.01, F134 2.02, F117 2.02, F139 2.04, F109 2.11"}, "bonds_that_tie_it_to_the_surface_Å": {"Hf30": [2.01, 2.02, 2.02, 2.04, 2.11]}, "bader_charges_e": {"Hf30": 2.91}, "gap_eV": {"r²SCAN+rVV10": 6.05, "HSE06-D3(BJ)": 7.61}, "band_edges_from_the_vacuum_eV": {"r²SCAN+rVV10": {"highest_filled": -10.83, "lowest_empty": -4.78}, "HSE06-D3(BJ)": {"highest_filled": -11.99, "lowest_empty": -4.38}}, "dipole_e_Å": 0.0, "positions_Å": "Hf30 4.20 6.51 17.83; F109 5.38 6.00 16.17; F117 4.10 4.52 18.15; F128 5.95 7.34 18.35; F134 3.69 8.34 17.14; F139 2.76 6.08 16.46; F148 3.32 6.80 19.46"}, {"state": "the surface with 3 NH₂ on its Hf atom and 3 F fewer", "formula": "Hf₃₂N₃H₆F₁₂₅", "other_starts_relaxed_by_dft_lie_higher_by_eV": [0.24, 0.32, 0.42], "bonded_neighbours_Å": {"Hf30": "N158 2.00, N161 2.19, N164 2.20, F132 2.07, F137 2.07, F109 2.16"}, "bonds_that_tie_it_to_the_surface_Å": {"Hf30": [2.07, 2.07, 2.16]}, "ligands'_bonds_to_metal_atoms_Å": ["NH₂: N158–Hf30 2.00", "NH₂: N161–Hf21 2.29, N161–Hf30 2.19", "NH₂: N164–Hf24 2.27, N164–Hf30 2.20"], "rise_from_its_starting_place_Å": 0.04, "bader_charges_e": {"Hf30": 2.73, "N158": -1.34, "N161": -1.35, "N164": -1.37, "sum over the ligands": -1.68}, "gap_eV": {"r²SCAN+rVV10": 3.5, "HSE06-D3(BJ)": 4.61}, "dipole_e_Å": 0.61}, {"state": "the surface with 4 NH₂ on its Hf atom and 4 F fewer", "formula": "Hf₃₂N₄H₈F₁₂₄", "other_starts_relaxed_by_dft_lie_higher_by_eV": [0.1, 0.17, 0.25], "bonded_neighbours_Å": {"Hf30": "N157 1.99, N166 2.20, N163 2.22, N160 2.23, F137 2.09, F109 2.18"}, "bonds_that_tie_it_to_the_surface_Å": {"Hf30": [2.09, 2.18]}, "ligands'_bonds_to_metal_atoms_Å": ["NH₂: N157–Hf30 1.99", "NH₂: N160–Hf24 2.24, N160–Hf30 2.23", "NH₂: N163–Hf21 2.30, N163–Hf30 2.22", "NH₂: N166–Hf29 2.21, N166–Hf30 2.20"], "rise_from_its_starting_place_Å": 0.09, "bader_charges_e": {"Hf30": 2.69, "N157": -1.35, "N160": -1.38, "N163": -1.34, "N166": -1.36, "sum over the ligands": -2.28}, "gap_eV": {"r²SCAN+rVV10": 3.54, "HSE06-D3(BJ)": 4.65}, "band_edges_from_the_vacuum_eV": {"r²SCAN+rVV10": {"highest_filled": -7.51, "lowest_empty": -3.97}, "HSE06-D3(BJ)": {"highest_filled": -8.19, "lowest_empty": -3.55}}, "dipole_e_Å": 0.65, "positions_Å": "Hf21 7.63 8.69 17.90; Hf24 2.95 2.64 17.92; Hf29 2.64 10.17 16.99; Hf30 4.21 6.46 17.93; F109 5.54 5.76 16.34; F137 2.91 6.07 16.34; N157 2.98 6.97 19.41; H158 2.69 7.93 19.56; H159 2.47 6.39 20.07; N160 4.18 4.35 18.66; H161 3.84 4.45 19.62; H162 5.12 3.95 18.77; N163 6.19 7.07 18.69; H164 6.09 7.37 19.66; H165 6.78 6.24 18.76; N166 4.08 8.49 17.10; H167 4.79 8.99 17.64; H168 4.47 8.44 16.15"}, {"state": "NH₃", "formula": "NH₃", "bonded_neighbours_Å": {"H1": "N2 1.01"}, "bader_charges_e": {"H1": 0.35, "N2": -1.05}}, {"state": "HF", "formula": "HF", "bonded_neighbours_Å": {"H1": "F2 0.92"}, "bader_charges_e": {"H1": 0.72, "F2": -0.72}}, {"state": "the surface without its Hf atom and 4 F", "formula": "Hf₃₁F₁₂₄", "other_starts_relaxed_by_dft_lie_higher_by_eV": [0.05, 0.13, 0.31], "bonded_neighbours_Å": {"F136": "Hf30 1.91", "F115": "Hf24 1.88", "Hf21": "F126 1.88, F138 1.89, F108 2.01, F109 2.11, F125 2.13, F112 2.14", "Hf24": "F115 1.88, F140 1.89, F141 2.03, F116 2.07, F121 2.11, F130 2.13", "Hf29": "F143 1.86, F129 2.03, F123 2.05, F128 2.06, F127 2.06, F137 2.08", "Hf22": "F52 2.02, F50 2.03, F112 2.04, F53 2.04, F45 2.08, F118 2.08, F111 2.09", "F126": "Hf21 1.88", "Hf25": "F139 1.88, F131 1.91, F122 2.13, F141 2.14, F117 2.15, F114 2.16, F108 2.20"}, "gap_eV": {"r²SCAN+rVV10": 5.8, "HSE06-D3(BJ)": 7.39}, "dipole_e_Å": -0.1, "positions_Å": "Hf21 -1.84 -3.47 17.81; Hf22 -2.16 -6.42 15.01; Hf24 2.93 2.53 17.92; Hf25 -0.41 0.39 17.89; Hf29 2.57 10.26 16.90; F115 2.97 4.06 19.01; F126 -1.27 -4.56 19.22; F136 2.88 6.15 16.21"}, {"state": "Hf(NH₂)₄", "formula": "HfN₄H₈", "bonded_neighbours_Å": {"Hf1": "N5 2.03, N11 2.03, N2 2.03, N8 2.03"}, "bader_charges_e": {"Hf1": 2.5, "N2": -1.36, "N5": -1.36, "N8": -1.36, "N11": -1.36}, "homo_lumo_gap_eV": {"r²SCAN+rVV10": 5.24, "HSE06-D3(BJ)": 5.68}, "positions_Å": "Hf1 8.80 8.42 8.95; N2 9.34 10.29 8.37; H3 8.75 10.90 7.83; H4 10.19 10.79 8.61; N5 9.10 7.11 7.44; H6 9.17 6.11 7.56; H7 9.28 7.31 6.46; N8 9.92 7.83 10.54; H9 10.85 7.46 10.47; H10 9.64 7.78 11.51; N11 6.83 8.46 9.45; H12 6.40 9.20 9.99; H13 6.11 7.81 9.17"}, {"state": "HfF₄", "formula": "HfF₄", "bonded_neighbours_Å": {"Hf1": "F5 1.89, F2 1.89, F4 1.89, F3 1.89"}, "bader_charges_e": {"Hf1": 2.78, "F5": -0.69}}]}, "run_times": ["r²SCAN+rVV10 relaxation in our DFT code, with the learned potential PET-MAD choosing the steps, 17 runs (155 to 168 atoms): 59 to 359 s each on 16 vCPUs (AMD EPYC, Intel Xeon).", "r²SCAN+rVV10 single point in our DFT code, with a search for lower electronic states, 17 runs (155 to 168 atoms): 144 to 667 s each on 16 vCPUs (AMD EPYC, AMD EPYC 9755, Intel Xeon, Intel Xeon 6975P-C).", "search for low forms with the learned potential PET-MAD and D3(BJ), 9 runs (155 to 168 atoms): 1,663 to 5,680 s each on 16 vCPUs (AMD EPYC, Intel Xeon).", "search for low forms with the learned potential PET-MAD and D3(BJ), 3 runs (155 to 160 atoms): 2,916 to 3,122 s each on 32 vCPUs (AMD EPYC).", "rev-vdW-DF2 single point in our DFT code, with a search for lower electronic states, 5 runs (155 to 168 atoms): 68 to 311 s each on 16 vCPUs (AMD EPYC, Intel Xeon).", "RPBE single point in our DFT code, with a search for lower electronic states, 5 runs (155 to 168 atoms): 55 to 249 s each on 16 vCPUs (AMD EPYC, Intel Xeon).", "HSE06-D3(BJ) single point in our DFT code, with a search for lower electronic states, 2 runs (155 to 160 atoms): 26 to 29 s each on one H200.", "ωB97M-V single point in our DFT code, with a search for lower electronic states, 2 runs (155 to 160 atoms): 72 to 75 s each on one H200.", "HSE06-D3(BJ) single point in our DFT code, with a search for lower electronic states, 3 runs (155 to 168 atoms): 26 to 31 s each on one H100.", "ωB97M-V single point in our DFT code, with a search for lower electronic states, 3 runs (155 to 168 atoms): 77 to 83 s each on one H100.", "search for a molecule's low forms with the learned potential OrbMol-v2, 4 runs (2 to 13 atoms): 16 to 24 s each on 8 vCPUs (AMD EPYC, Intel Xeon).", "r²SCAN+rVV10 relaxation of a molecule in our DFT code, with the learned potential OrbMol-v2 choosing the steps, 4 runs (2 to 13 atoms): 12 to 25 s each on 16 vCPUs (AMD EPYC, Intel Xeon).", "r²SCAN+rVV10 single point of a molecule in our DFT code, with a search for lower electronic states, 4 runs (2 to 13 atoms): 32 to 81 s each on 8 vCPUs (AMD EPYC, Intel Xeon).", "rev-vdW-DF2 single point of a molecule in our DFT code, with a search for lower electronic states, 4 runs (2 to 13 atoms): 18 to 51 s each on 8 vCPUs (AMD EPYC, Intel Xeon).", "RPBE single point of a molecule in our DFT code, with a search for lower electronic states, 4 runs (2 to 13 atoms): 9 to 37 s each on 8 vCPUs (AMD EPYC, Intel Xeon).", "HSE06-D3(BJ) single point of a molecule in our DFT code, with a search for lower electronic states, 2 runs (2 to 4 atoms): 19 to 54 s each on 8 vCPUs (AMD EPYC, Intel Xeon).", "ωB97M-V single point of a molecule in our DFT code, with a search for lower electronic states, 2 runs (2 to 4 atoms): 66 to 191 s each on 8 vCPUs (AMD EPYC, Intel Xeon).", "HSE06-D3(BJ) single point of a molecule in our DFT code, with a search for lower electronic states (13 atoms): 13 s on one H100.", "ωB97M-V single point of a molecule in our DFT code, with a search for lower electronic states, 2 runs (5 to 13 atoms): 17 to 21 s each on one H100.", "HSE06-D3(BJ) single point of a molecule in our DFT code, with a search for lower electronic states (5 atoms): 11 s on one H200.", "r²SCAN+rVV10 single point of the bulk crystal in our DFT code, with a search for lower electronic states (30 atoms): 32 s on 16 vCPUs (AMD EPYC).", "rev-vdW-DF2 single point of the bulk crystal in our DFT code, with a search for lower electronic states (30 atoms): 13 s on 16 vCPUs (AMD EPYC).", "RPBE single point of the bulk crystal in our DFT code, with a search for lower electronic states (30 atoms): 12 s on 16 vCPUs (AMD EPYC).", "HSE06-D3(BJ) single point of the bulk crystal in our DFT code, with a search for lower electronic states (30 atoms): 26 s on one H200.", "ωB97M-V single point of the bulk crystal in our DFT code, with a search for lower electronic states (30 atoms): 43 s on one H200."]}